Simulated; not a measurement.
{"formula": "Ti2Si", "space_group": "Pnma", "property": "relaxed structure and formation energy", "method": {"name": "r²SCAN", "program": "dft", "known_error": "On alloys and other crystals with few anions or none in our tests, it missed measured formation enthalpies by 0.05 eV per atom and volumes by 1.5% on average. Its competing phases and elements may have used any of our builds. Put on one zero, their energies agreed within 0.13 meV per atom in nine of ten, but about one magnetic run in fifty ended in another state."}, "notes": ["A learned potential took the relaxation's first steps, and DFT finished it. No distortion of lower symmetry was looked for, except any that an order of spins or orbitals brings, so the crystal may be unstable against one.", "The hull is built from a list of measured and predicted phases of these elements, in the same method. Most of those were relaxed by a learned potential and then loosely by DFT, which in a few left the potential's cell as it was.", "In our tests the cohesive energies of 22 transition metals missed by 0.4 eV per atom on average, and a compound carries its elements' errors in proportion.", "The states at the Fermi level are averaged over about 0.1 eV.", "A label such as Ti1 counts that element's sites, in the structure's order.", "The formation energy is relative to ω-Ti (lower in r²SCAN than its usual form) and diamond Si.", "r²SCAN can give a metal moments that are too large, or that the real one lacks, and can choose the wrong order."], "caution": "Some of these results are doubtful; see the notes after them.", "values": {"formation_energy_eV_per_atom": -0.659, "energy_above_hull_meV_per_atom": 55, "cohesive_energy_eV_per_atom": 5.34, "band_gap_eV": 0.0, "states_at_fermi_level_per_eV_per_atom": 0.57, "unenhanced_sommerfeld_coefficient_mJ_per_K2_per_mol_of_atoms": 1.35, "density_g_per_cm3": 4.33, "volume_Å3_per_atom": 15.84, "magnetic_order": "antiferromagnetic", "kind_of_order_is_decided_in_this_method": false, "net_moment_μB_per_formula_unit": 0.0, "dimensions_of_bonding": 3, "is_polar": false, "nearest_neighbours_Å": {"Ti–Si": 2.54}, "neighbours": {"Ti1": "5 Si (2 at 2.63, 2 at 2.75 and 1 at 2.78 Å) and 8 Ti at 2.88 to 3.39 Å", "Ti2": "4 Si (1 at 2.54, 2 at 2.55 and 1 at 2.64 Å) and 8 Ti at 2.69 to 3.39 Å", "Si": "9 Ti at 2.54 to 2.78 Å"}, "shortest_distances_of_other_pairs_Å": {"Si–Si": 3.5}, "lowest_mixture_of_other_formulas": [{"formula": "Ti5Si3", "space_group": "P6_3/mcm", "share_of_atoms": 0.889, "formation_energy_eV_per_atom": -0.802, "structure_is_from": "the Materials Project"}, {"formula": "Ti", "share_of_atoms": 0.111}], "energy_above_that_mixture_meV_per_atom": 54}, "structure": {"cell": {"a": 6.67, "b": 3.505, "c": 8.131}, "sites": [["Ti", "4c", 0.0495, 0.25, 0.1673], ["Ti", "4c", 0.1297, 0.25, 0.5667], ["Si", "4c", 0.2424, 0.25, 0.8647]], "relaxed_in": "r²SCAN", "before_relaxation": {"source": "a calculated one from the Alexandria database", "space_group": "Pnma", "cell": {"a": 6.735, "b": 3.454, "c": 8.148}, "sites": [["Ti", "4c", 0.0478, 0.25, 0.1691], ["Ti", "4c", 0.129, 0.25, 0.5743], ["Si", "4c", 0.2446, 0.25, 0.8699]]}}, "notes_on_the_results": {"notes": ["The crystal lies 55 meV per atom above another structure of this formula, one built by analogy with a form of Hf₂Si, in space group I4/mcm. That structure has a formation energy of −0.714 eV per atom and 15.4 Å³ per atom, and is listed with 6 atoms in its primitive cell. On its own mesh of k-points, that structure's gap is zero in r²SCAN.", "The magnetic order is undecided, since the lowest states are too close to rank with confidence.", "In its magnetic order, a distortion strains the crystal by up to 0.4% and shifts atoms by up to 0.01 Å, which is averaged out in the structure that is given."]}, "run_times": {"relaxation_and_ground_state": ["The learned potential PET-MAD, first guess at the structure, which DFT may not use (12 atoms): 13 s on 4 vCPUs (Intel Xeon).", "r²SCAN single point, 2 runs (12 atoms): 21 s (240 k-points, light settings) and 23 s (60 k-points, spin-polarised) on 4 vCPUs (Intel Xeon).", "r²SCAN single point, 21 runs (spin-polarised): from 7 s (12 atoms, 240 k-points, light settings) to 2.4 min (48 atoms, 128 k-points) on 16 vCPUs, summing to 9.1 min.", "r²SCAN relaxation, 3 runs (spin-polarised): from 17 s (12 atoms, 192 k-points, 5 steps) to 95 s (24 atoms, 108 k-points, 7 steps) on 16 vCPUs, summing to 3.1 min.", "r²SCAN single point with band energies (24 atoms, 256 k-points, bands at 192 k-points, spin-polarised): 1.7 min on 16 vCPUs (AMD EPYC).", "Together these used 3.8 vCPU-hours."]}}